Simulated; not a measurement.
{"formula": "Hf2Ir6B", "space_group": "Fm-3m", "property": "relaxed structure and formation energy", "method": {"name": "r²SCAN", "program": "our DFT code", "known_error": "On alloys and other crystals with few anions or none in our tests, it missed measured formation enthalpies by 0.05 eV per atom and volumes by 1.5% on average. Its competing phases and elements may have used any of our builds. Put on one zero, their energies agreed within 0.13 meV per atom in nine of ten, but about one magnetic run in fifty ended in another state."}, "notes": ["A learned potential took the relaxation's first steps, and DFT finished it. No distortion of lower symmetry was looked for, except any that an order of spins or orbitals brings, so the crystal may be unstable against one.", "The values with spin–orbit coupling rest on a further run, with no atom moved. All the others leave it out. In our tests on six compounds, our DFT code and VASP differed by 0.01 eV per atom on average in the coupling's effect on the formation energy.", "The hull is built from a list of measured and predicted phases of these elements, in the same method. Most of those were relaxed by a learned potential and then loosely by DFT, which in a few left the potential's cell as it was.", "In our tests the cohesive energies of 22 transition metals missed by 0.4 eV per atom on average, and a compound carries its elements' errors in proportion.", "The states at the Fermi level are averaged over about 0.1 eV.", "The formation energy is relative to hcp Hf, fcc Ir and α-rhombohedral B."], "structure": {"cell": {"a": 8.047}, "sites": [["Hf", "8c", 0.25, 0.25, 0.25], ["Ir", "24e", 0.2576, 0, 0], ["B", "4a", 0, 0, 0]], "relaxed_in": "r²SCAN", "before_relaxation": {"source": "a calculated one from the Open Quantum Materials Database", "space_group": "Fm-3m", "cell": {"a": 8.096}, "sites": [["Hf", "8c", 0.25, 0.25, 0.25], ["Ir", "24e", 0.2579, 0, 0], ["B", "4a", 0, 0, 0]]}}, "values": {"formation_energy_eV_per_atom": -0.918, "energy_above_hull_meV_per_atom": 0, "cohesive_energy_eV_per_atom": 7.77, "band_gap_eV": 0.0, "states_at_fermi_level_per_eV_per_atom": 0.34, "unenhanced_sommerfeld_coefficient_mJ_per_K2_per_mol_of_atoms": 0.79, "density_g_per_cm3": 19.39, "volume_Å3_per_atom": 14.47, "magnetic_order": "none", "formation_energy_with_spin_orbit_eV_per_atom": -0.893, "band_gap_with_spin_orbit_eV": 0.0, "states_at_fermi_level_with_spin_orbit_per_eV_per_atom": 0.33, "dimensions_of_bonding": 3, "is_polar": false, "nearest_neighbours_Å": {"Ir–B": 2.07, "Hf–Ir": 2.85}, "neighbours": {"Hf": "12 Ir at 2.85 Å [cuboctahedron]", "Ir": "1 B at 2.07 Å, 8 Ir (4 at 2.76 and 4 at 2.93 Å) and 4 Hf at 2.85 Å", "B": "6 Ir at 2.07 Å [BIr₆ octahedron]"}, "lowest_mixture_of_other_formulas": [{"formula": "HfIr3", "space_group": "Pm-3m", "share_of_atoms": 0.784, "formation_energy_eV_per_atom": -0.848, "structure_is_from": "the Materials Project"}, {"formula": "Ir4B3", "space_group": "Fmm2", "share_of_atoms": 0.137, "formation_energy_eV_per_atom": -0.26, "structure_is_from": "our own calculations"}, {"formula": "HfB2", "space_group": "P6/mmm", "share_of_atoms": 0.078, "formation_energy_eV_per_atom": -1.07, "structure_is_from": "the Materials Project"}], "energy_above_that_mixture_meV_per_atom": -133}, "notes_on_the_results": {"notes": ["Learned potentials relaxed some other structures of this formula and put them higher, and DFT didn't calculate them. The nearest is in space group P4/mmm, and is estimated to lie about 95 meV per atom higher.", "The relaxed crystal is itself among the listed phases, one built by analogy with a form of Zr₂Ir₆B.", "No lower state came from starting with parallel spins."]}, "run_times": {"relaxation_and_ground_state": ["The learned potential PET-MAD, first guess at the structure, which DFT may not use (9 atoms): 19 s on 4 vCPUs (AMD EPYC).", "Our DFT code, r²SCAN single point, 5 runs (9 atoms): from 7 s (6×6×6 k-mesh, light settings) to 9 s (6×6×6 k-mesh, spin-polarised, light settings) on 4 vCPUs (AMD EPYC), summing to 40 s.", "Our DFT code, r²SCAN relaxation (9 atoms, 7×7×7 k-mesh, 5 steps): 11 s on 4 vCPUs (AMD EPYC).", "Our DFT code, r²SCAN single point with band energies (9 atoms, 7×7×7 k-mesh, bands at 72 k-points): 14 s on 4 vCPUs (AMD EPYC).", "Our DFT code, r²SCAN single point with density of states (9 atoms, 5×5×5 k-mesh, 10×10×10 k-mesh for the density of states): 12 s on 4 vCPUs (AMD EPYC).", "Our DFT code, r²SCAN+SOC single point with density of states (9 atoms, 5×5×5 k-mesh, 10×10×10 k-mesh for the density of states): 12 s on 16 vCPUs (AMD EPYC).", "Together these used 9.6 vCPU-minutes."]}}